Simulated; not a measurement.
{"series": "exchange with a surface group, as the face changes (reaction: BCl₃(g) + H* → BCl₂* + HCl(g); crystal: Si; cover of the other sites: H)", "what_changes": "the face", "about": "These values are gathered from the members' own records, and the series may have further members that aren't given here. A pair of members is compared in the methods that have both. The methods disagree on it if two put it in opposite orders, each by more than any stated margin, and it's otherwise too close to tell if one is within that margin. Signs are counted likewise. A percentage is null where the mean size is within the margin. Agreement between methods doesn't show that they're right.", "quantities": [{"quantity": "the barrier from the lowest earlier minimum on the surface to the saddle, in eV", "methods_and_checks": ["Plane-wave PAW DFT on slabs in the DFT code, with no zero-point terms. A learned potential proposed the structures, r²SCAN+rVV10 converged them, and any other method is a single point on those. This sort of step hasn't been checked against measurements. Where 17 of our saddles' energies from the gas were set against experiments, mostly for small molecules on silicon and metals, r²SCAN+rVV10 was off by 0.38 eV on average (70% of their mean size), and too low in 16. On the same structures the error was 0.30 eV (55%) in rev-vdW-DF2, 0.28 eV (51%) in RPBE. RPBE has no dispersion term, so can put a state that dispersion binds, as it does a large adsorbed molecule, far too high. The methods' agreement is therefore also counted without it. A value “on a cluster” is a hybrid's on the slab, corrected to the named method on a cluster that is cut from it, and so isn't independent of that hybrid's."], "members": [{"member": "(001)-2×1 with rebonded SB steps, at a surface Si atom that is rebonded to a step", "r²SCAN+rVV10": 1.39, "CCSD(T) on a cluster": 1.69, "HSE06-D3(BJ)": 1.41, "rev-vdW-DF2": 1.31, "RPBE": 1.55, "ωB97M-V": 1.72}, {"member": "(001)-2×1 with unrebonded SB steps, at a surface Si atom at a step's edge", "r²SCAN+rVV10": 1.97, "CCSD(T) on a cluster": 2.21, "HSE06-D3(BJ)": 1.95, "rev-vdW-DF2": 1.89, "RPBE": 2.44, "ωB97M-V": 2.25}, {"member": "(001)-2×1, at a surface Si atom", "r²SCAN+rVV10": 1.45, "CCSD(T) on a cluster": 1.72, "HSE06-D3(BJ)": 1.45, "rev-vdW-DF2": 1.38, "RPBE": 1.75, "ωB97M-V": 1.74}, {"member": "(110), at a surface Si atom", "r²SCAN+rVV10": 1.92, "CCSD(T) on a cluster": 2.21, "HSE06-D3(BJ)": 1.91, "rev-vdW-DF2": 1.82, "RPBE": 2.2, "ωB97M-V": 2.24}], "agreement": {"margin": 0.03, "all methods but CCSD(T) on a cluster and RPBE": {"on_each_member's_sign": {"agree": 4, "disagree": 0}, "on_each_pair's_order": {"agree": 4, "disagree": 0, "too_close_to_tell": 2}}, "all methods": {"on_each_member's_sign": {"agree": 4, "disagree": 0}, "on_each_pair's_order": {"agree": 4, "disagree": 0, "too_close_to_tell": 2}}, "HSE06-D3(BJ) against r²SCAN+rVV10": {"on_each_member's_sign": {"agree": 4, "disagree": 0}, "on_each_pair's_order": {"agree": 6, "disagree": 0}, "mean_difference": -0.0025, "mean_absolute_difference_as_percent_of_the_mean_size": 0.7, "mean_absolute_difference_in_changes_between_members_as_percent_of_their_mean_size": 5.9}, "rev-vdW-DF2 against r²SCAN+rVV10": {"on_each_member's_sign": {"agree": 4, "disagree": 0}, "on_each_pair's_order": {"agree": 6, "disagree": 0}, "mean_difference": -0.0825, "mean_absolute_difference_as_percent_of_the_mean_size": 4.9, "mean_absolute_difference_in_changes_between_members_as_percent_of_their_mean_size": 4.1}, "ωB97M-V against r²SCAN+rVV10": {"on_each_member's_sign": {"agree": 4, "disagree": 0}, "on_each_pair's_order": {"agree": 4, "disagree": 0, "too_close_to_tell": 2}, "mean_difference": 0.305, "mean_absolute_difference_as_percent_of_the_mean_size": 18.1, "mean_absolute_difference_in_changes_between_members_as_percent_of_their_mean_size": 8.1}, "CCSD(T) on a cluster against r²SCAN+rVV10": {"on_each_member's_sign": {"agree": 4, "disagree": 0}, "on_each_pair's_order": {"agree": 4, "disagree": 0, "too_close_to_tell": 2}, "mean_difference": 0.275, "mean_absolute_difference_as_percent_of_the_mean_size": 16.3, "mean_absolute_difference_in_changes_between_members_as_percent_of_their_mean_size": 9.0}, "RPBE against r²SCAN+rVV10": {"on_each_member's_sign": {"agree": 4, "disagree": 0}, "on_each_pair's_order": {"agree": 6, "disagree": 0}, "mean_difference": 0.303, "mean_absolute_difference_as_percent_of_the_mean_size": 18.0, "mean_absolute_difference_in_changes_between_members_as_percent_of_their_mean_size": 43.0}}}, {"quantity": "the largest rise on the whole way from the reactants to the products, any desorption included, in eV", "methods_and_checks": ["Plane-wave PAW DFT on slabs in the DFT code, with no zero-point terms. A learned potential proposed the structures, r²SCAN+rVV10 converged them, and any other method is a single point on those. This sort of step hasn't been checked against measurements. Where 17 of our saddles' energies from the gas were set against experiments, mostly for small molecules on silicon and metals, r²SCAN+rVV10 was off by 0.38 eV on average (70% of their mean size), and too low in 16. On the same structures the error was 0.30 eV (55%) in rev-vdW-DF2, 0.28 eV (51%) in RPBE. RPBE has no dispersion term, so can put a state that dispersion binds, as it does a large adsorbed molecule, far too high. The methods' agreement is therefore also counted without it. A value “on a cluster” is a hybrid's on the slab, corrected to the named method on a cluster that is cut from it, and so isn't independent of that hybrid's."], "members": [{"member": "(001)-2×1 with rebonded SB steps, at a surface Si atom that is rebonded to a step", "r²SCAN+rVV10": 1.39, "CCSD(T) on a cluster": 1.69, "HSE06-D3(BJ)": 1.41, "rev-vdW-DF2": 1.31, "RPBE": 1.81, "ωB97M-V": 1.72}, {"member": "(001)-2×1 with unrebonded SB steps, at a surface Si atom at a step's edge", "r²SCAN+rVV10": 1.97, "CCSD(T) on a cluster": 2.21, "HSE06-D3(BJ)": 1.95, "rev-vdW-DF2": 1.89, "RPBE": 2.65, "ωB97M-V": 2.25}, {"member": "(001)-2×1, at a surface Si atom", "r²SCAN+rVV10": 1.45, "CCSD(T) on a cluster": 1.72, "HSE06-D3(BJ)": 1.45, "rev-vdW-DF2": 1.38, "RPBE": 1.95, "ωB97M-V": 1.74}, {"member": "(110), at a surface Si atom", "r²SCAN+rVV10": 1.92, "CCSD(T) on a cluster": 2.21, "HSE06-D3(BJ)": 1.91, "rev-vdW-DF2": 1.82, "RPBE": 2.34, "ωB97M-V": 2.24}], "agreement": {"margin": 0.03, "all methods but CCSD(T) on a cluster and RPBE": {"on_each_member's_sign": {"agree": 4, "disagree": 0}, "on_each_pair's_order": {"agree": 4, "disagree": 0, "too_close_to_tell": 2}}, "all methods": {"on_each_member's_sign": {"agree": 4, "disagree": 0}, "on_each_pair's_order": {"agree": 4, "disagree": 0, "too_close_to_tell": 2}}, "HSE06-D3(BJ) against r²SCAN+rVV10": {"on_each_member's_sign": {"agree": 4, "disagree": 0}, "on_each_pair's_order": {"agree": 6, "disagree": 0}, "mean_difference": -0.0025, "mean_absolute_difference_as_percent_of_the_mean_size": 0.7, "mean_absolute_difference_in_changes_between_members_as_percent_of_their_mean_size": 5.9}, "rev-vdW-DF2 against r²SCAN+rVV10": {"on_each_member's_sign": {"agree": 4, "disagree": 0}, "on_each_pair's_order": {"agree": 6, "disagree": 0}, "mean_difference": -0.0825, "mean_absolute_difference_as_percent_of_the_mean_size": 4.9, "mean_absolute_difference_in_changes_between_members_as_percent_of_their_mean_size": 4.1}, "ωB97M-V against r²SCAN+rVV10": {"on_each_member's_sign": {"agree": 4, "disagree": 0}, "on_each_pair's_order": {"agree": 4, "disagree": 0, "too_close_to_tell": 2}, "mean_difference": 0.305, "mean_absolute_difference_as_percent_of_the_mean_size": 18.1, "mean_absolute_difference_in_changes_between_members_as_percent_of_their_mean_size": 8.1}, "CCSD(T) on a cluster against r²SCAN+rVV10": {"on_each_member's_sign": {"agree": 4, "disagree": 0}, "on_each_pair's_order": {"agree": 4, "disagree": 0, "too_close_to_tell": 2}, "mean_difference": 0.275, "mean_absolute_difference_as_percent_of_the_mean_size": 16.3, "mean_absolute_difference_in_changes_between_members_as_percent_of_their_mean_size": 9.0}, "RPBE against r²SCAN+rVV10": {"on_each_member's_sign": {"agree": 4, "disagree": 0}, "on_each_pair's_order": {"agree": 6, "disagree": 0}, "mean_difference": 0.505, "mean_absolute_difference_as_percent_of_the_mean_size": 30.0, "mean_absolute_difference_in_changes_between_members_as_percent_of_their_mean_size": 38.9}}}, {"quantity": "the saddle's energy from the gas, in eV", "methods_and_checks": ["Plane-wave PAW DFT on slabs in the DFT code, with no zero-point terms. A learned potential proposed the structures, r²SCAN+rVV10 converged them, and any other method is a single point on those. This sort of step hasn't been checked against measurements. Where 17 of our saddles' energies from the gas were set against experiments, mostly for small molecules on silicon and metals, r²SCAN+rVV10 was off by 0.38 eV on average (70% of their mean size), and too low in 16. On the same structures the error was 0.30 eV (55%) in rev-vdW-DF2, 0.28 eV (51%) in RPBE. RPBE has no dispersion term, so can put a state that dispersion binds, as it does a large adsorbed molecule, far too high. The methods' agreement is therefore also counted without it. A value “on a cluster” is a hybrid's on the slab, corrected to the named method on a cluster that is cut from it, and so isn't independent of that hybrid's."], "members": [{"member": "(001)-2×1 with rebonded SB steps, at a surface Si atom that is rebonded to a step", "r²SCAN+rVV10": 1.1, "CCSD(T) on a cluster": 1.33, "HSE06-D3(BJ)": 1.02, "rev-vdW-DF2": 1.02, "RPBE": 1.81, "ωB97M-V": 1.35}, {"member": "(001)-2×1 with unrebonded SB steps, at a surface Si atom at a step's edge", "r²SCAN+rVV10": 1.67, "CCSD(T) on a cluster": 1.86, "HSE06-D3(BJ)": 1.56, "rev-vdW-DF2": 1.59, "RPBE": 2.65, "ωB97M-V": 1.89}, {"member": "(001)-2×1, at a surface Si atom", "r²SCAN+rVV10": 1.19, "CCSD(T) on a cluster": 1.4, "HSE06-D3(BJ)": 1.1, "rev-vdW-DF2": 1.12, "RPBE": 1.95, "ωB97M-V": 1.42}, {"member": "(110), at a surface Si atom", "r²SCAN+rVV10": 1.65, "CCSD(T) on a cluster": 1.89, "HSE06-D3(BJ)": 1.55, "rev-vdW-DF2": 1.55, "RPBE": 2.34, "ωB97M-V": 1.91}], "agreement": {"margin": 0.03, "all methods but CCSD(T) on a cluster and RPBE": {"on_each_member's_sign": {"agree": 4, "disagree": 0}, "on_each_pair's_order": {"agree": 5, "disagree": 0, "too_close_to_tell": 1}}, "all methods": {"on_each_member's_sign": {"agree": 4, "disagree": 0}, "on_each_pair's_order": {"agree": 5, "disagree": 0, "too_close_to_tell": 1}}, "HSE06-D3(BJ) against r²SCAN+rVV10": {"on_each_member's_sign": {"agree": 4, "disagree": 0}, "on_each_pair's_order": {"agree": 5, "disagree": 0, "too_close_to_tell": 1}, "mean_difference": -0.095, "mean_absolute_difference_as_percent_of_the_mean_size": 6.8, "mean_absolute_difference_in_changes_between_members_as_percent_of_their_mean_size": 4.6}, "rev-vdW-DF2 against r²SCAN+rVV10": {"on_each_member's_sign": {"agree": 4, "disagree": 0}, "on_each_pair's_order": {"agree": 5, "disagree": 0, "too_close_to_tell": 1}, "mean_difference": -0.0825, "mean_absolute_difference_as_percent_of_the_mean_size": 5.9, "mean_absolute_difference_in_changes_between_members_as_percent_of_their_mean_size": 4.1}, "ωB97M-V against r²SCAN+rVV10": {"on_each_member's_sign": {"agree": 4, "disagree": 0}, "on_each_pair's_order": {"agree": 5, "disagree": 0, "too_close_to_tell": 1}, "mean_difference": 0.24, "mean_absolute_difference_as_percent_of_the_mean_size": 17.1, "mean_absolute_difference_in_changes_between_members_as_percent_of_their_mean_size": 6.5}, "CCSD(T) on a cluster against r²SCAN+rVV10": {"on_each_member's_sign": {"agree": 4, "disagree": 0}, "on_each_pair's_order": {"agree": 5, "disagree": 0, "too_close_to_tell": 1}, "mean_difference": 0.218, "mean_absolute_difference_as_percent_of_the_mean_size": 15.5, "mean_absolute_difference_in_changes_between_members_as_percent_of_their_mean_size": 7.8}, "RPBE against r²SCAN+rVV10": {"on_each_member's_sign": {"agree": 4, "disagree": 0}, "on_each_pair's_order": {"agree": 5, "disagree": 0, "too_close_to_tell": 1}, "mean_difference": 0.785, "mean_absolute_difference_as_percent_of_the_mean_size": 56.0, "mean_absolute_difference_in_changes_between_members_as_percent_of_their_mean_size": 42.4}}}, {"quantity": "the adsorption energy, in eV", "methods_and_checks": ["Plane-wave PAW DFT on slabs in the DFT code, with no zero-point terms. A learned potential proposed the structures, r²SCAN+rVV10 converged them, and any other method is a single point on those. This sort of step hasn't been checked against measurements. Where 17 of our saddles' energies from the gas were set against experiments, mostly for small molecules on silicon and metals, r²SCAN+rVV10 was off by 0.38 eV on average (70% of their mean size), and too low in 16. On the same structures the error was 0.30 eV (55%) in rev-vdW-DF2, 0.28 eV (51%) in RPBE. RPBE has no dispersion term, so can put a state that dispersion binds, as it does a large adsorbed molecule, far too high. The methods' agreement is therefore also counted without it. A value “on a cluster” is a hybrid's on the slab, corrected to the named method on a cluster that is cut from it, and so isn't independent of that hybrid's."], "members": [{"member": "(001)-2×1 with rebonded SB steps, at a surface Si atom that is rebonded to a step", "r²SCAN+rVV10": -0.29, "CCSD(T) on a cluster": -0.36, "HSE06-D3(BJ)": -0.4, "rev-vdW-DF2": -0.29, "RPBE": 0.26, "ωB97M-V": -0.37}, {"member": "(001)-2×1 with unrebonded SB steps, at a surface Si atom at a step's edge", "r²SCAN+rVV10": -0.29, "CCSD(T) on a cluster": -0.36, "HSE06-D3(BJ)": -0.39, "rev-vdW-DF2": -0.3, "RPBE": 0.21, "ωB97M-V": -0.37}, {"member": "(001)-2×1, at a surface Si atom", "r²SCAN+rVV10": -0.26, "CCSD(T) on a cluster": -0.31, "HSE06-D3(BJ)": -0.36, "rev-vdW-DF2": -0.26, "RPBE": 0.2, "ωB97M-V": -0.32}, {"member": "(110), at a surface Si atom", "r²SCAN+rVV10": -0.27, "CCSD(T) on a cluster": -0.32, "HSE06-D3(BJ)": -0.36, "rev-vdW-DF2": -0.28, "RPBE": 0.15, "ωB97M-V": -0.33}], "agreement": {"margin": 0.03, "all methods but CCSD(T) on a cluster and RPBE": {"on_each_member's_sign": {"agree": 4, "disagree": 0}, "on_each_pair's_order": {"agree": 0, "disagree": 0, "too_close_to_tell": 6}}, "all methods": {"on_each_member's_sign": {"agree": 0, "disagree": 4}, "on_each_pair's_order": {"agree": 0, "disagree": 3, "too_close_to_tell": 3}}, "HSE06-D3(BJ) against r²SCAN+rVV10": {"on_each_member's_sign": {"agree": 4, "disagree": 0}, "on_each_pair's_order": {"agree": 0, "disagree": 0, "too_close_to_tell": 6}, "mean_difference": -0.1, "mean_absolute_difference_as_percent_of_the_mean_size": 36.0, "mean_absolute_difference_in_changes_between_members_as_percent_of_their_mean_size": null}, "rev-vdW-DF2 against r²SCAN+rVV10": {"on_each_member's_sign": {"agree": 4, "disagree": 0}, "on_each_pair's_order": {"agree": 0, "disagree": 0, "too_close_to_tell": 6}, "mean_difference": -0.005, "mean_absolute_difference_as_percent_of_the_mean_size": 1.8, "mean_absolute_difference_in_changes_between_members_as_percent_of_their_mean_size": null}, "ωB97M-V against r²SCAN+rVV10": {"on_each_member's_sign": {"agree": 4, "disagree": 0}, "on_each_pair's_order": {"agree": 0, "disagree": 0, "too_close_to_tell": 6}, "mean_difference": -0.07, "mean_absolute_difference_as_percent_of_the_mean_size": 25.2, "mean_absolute_difference_in_changes_between_members_as_percent_of_their_mean_size": null}, "CCSD(T) on a cluster against r²SCAN+rVV10": {"on_each_member's_sign": {"agree": 4, "disagree": 0}, "on_each_pair's_order": {"agree": 0, "disagree": 0, "too_close_to_tell": 6}, "mean_difference": -0.06, "mean_absolute_difference_as_percent_of_the_mean_size": 21.6, "mean_absolute_difference_in_changes_between_members_as_percent_of_their_mean_size": null}, "RPBE against r²SCAN+rVV10": {"on_each_member's_sign": {"agree": 0, "disagree": 4}, "on_each_pair's_order": {"agree": 0, "disagree": 0, "too_close_to_tell": 6}, "mean_difference": 0.483, "mean_absolute_difference_as_percent_of_the_mean_size": 173.9, "mean_absolute_difference_in_changes_between_members_as_percent_of_their_mean_size": null}}}, {"quantity": "the reaction energy, in eV", "methods_and_checks": ["Plane-wave PAW DFT on slabs in the DFT code, with no zero-point terms. A learned potential proposed the structures, r²SCAN+rVV10 converged them, and any other method is a single point on those. This sort of step hasn't been checked against measurements. Where 17 of our saddles' energies from the gas were set against experiments, mostly for small molecules on silicon and metals, r²SCAN+rVV10 was off by 0.38 eV on average (70% of their mean size), and too low in 16. On the same structures the error was 0.30 eV (55%) in rev-vdW-DF2, 0.28 eV (51%) in RPBE. RPBE has no dispersion term, so can put a state that dispersion binds, as it does a large adsorbed molecule, far too high. The methods' agreement is therefore also counted without it. A value “on a cluster” is a hybrid's on the slab, corrected to the named method on a cluster that is cut from it, and so isn't independent of that hybrid's."], "members": [{"member": "(001)-2×1 with rebonded SB steps, at a surface Si atom that is rebonded to a step", "r²SCAN+rVV10": 0.57, "HSE06-D3(BJ)": 0.42, "rev-vdW-DF2": 0.51, "RPBE": 0.79, "ωB97M-V": 0.53}, {"member": "(001)-2×1 with unrebonded SB steps, at a surface Si atom at a step's edge", "r²SCAN+rVV10": 0.6, "CCSD(T) on a cluster": 0.5, "HSE06-D3(BJ)": 0.45, "rev-vdW-DF2": 0.56, "RPBE": 1.06, "ωB97M-V": 0.55}, {"member": "(001)-2×1, at a surface Si atom", "r²SCAN+rVV10": 0.59, "CCSD(T) on a cluster": 0.49, "HSE06-D3(BJ)": 0.43, "rev-vdW-DF2": 0.53, "RPBE": 0.83, "ωB97M-V": 0.55}, {"member": "(110), at a surface Si atom", "r²SCAN+rVV10": 0.84, "CCSD(T) on a cluster": 0.75, "HSE06-D3(BJ)": 0.69, "rev-vdW-DF2": 0.79, "RPBE": 1.14, "ωB97M-V": 0.8}], "agreement": {"margin": 0.03, "all methods but RPBE and CCSD(T) on a cluster": {"on_each_member's_sign": {"agree": 4, "disagree": 0}, "on_each_pair's_order": {"agree": 3, "disagree": 0, "too_close_to_tell": 3}}, "all methods": {"on_each_member's_sign": {"agree": 4, "disagree": 0}, "on_each_pair's_order": {"agree": 3, "disagree": 0, "too_close_to_tell": 3}}, "HSE06-D3(BJ) against r²SCAN+rVV10": {"on_each_member's_sign": {"agree": 4, "disagree": 0}, "on_each_pair's_order": {"agree": 3, "disagree": 0, "too_close_to_tell": 3}, "mean_difference": -0.152, "mean_absolute_difference_as_percent_of_the_mean_size": 23.5, "mean_absolute_difference_in_changes_between_members_as_percent_of_their_mean_size": 3.7}, "rev-vdW-DF2 against r²SCAN+rVV10": {"on_each_member's_sign": {"agree": 4, "disagree": 0}, "on_each_pair's_order": {"agree": 3, "disagree": 0, "too_close_to_tell": 3}, "mean_difference": -0.0525, "mean_absolute_difference_as_percent_of_the_mean_size": 8.1, "mean_absolute_difference_in_changes_between_members_as_percent_of_their_mean_size": 8.5}, "ωB97M-V against r²SCAN+rVV10": {"on_each_member's_sign": {"agree": 4, "disagree": 0}, "on_each_pair's_order": {"agree": 3, "disagree": 0, "too_close_to_tell": 3}, "mean_difference": -0.0425, "mean_absolute_difference_as_percent_of_the_mean_size": 6.5, "mean_absolute_difference_in_changes_between_members_as_percent_of_their_mean_size": 3.7}, "RPBE against r²SCAN+rVV10": {"on_each_member's_sign": {"agree": 4, "disagree": 0}, "on_each_pair's_order": {"agree": 3, "disagree": 0, "too_close_to_tell": 3}, "mean_difference": 0.305, "mean_absolute_difference_as_percent_of_the_mean_size": 46.9, "mean_absolute_difference_in_changes_between_members_as_percent_of_their_mean_size": 95.1}, "CCSD(T) on a cluster against r²SCAN+rVV10": {"on_each_member's_sign": {"agree": 3, "disagree": 0}, "on_each_pair's_order": {"agree": 2, "disagree": 0, "too_close_to_tell": 1}, "mean_difference": -0.0967, "mean_absolute_difference_as_percent_of_the_mean_size": 14.3, "mean_absolute_difference_in_changes_between_members_as_percent_of_their_mean_size": 4.0}}}]}